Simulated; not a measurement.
{"formula": "Ba2ZnB6O12", "space_group": "P-1", "property": "refractive index and optical absorption", "method": {"name": "r²SCAN by independent particles, moved to HSE06's gap, without excitons, local fields, phonons or spin–orbit coupling", "program": "dft", "known_error": "In our tests on 54 crystals with direct gaps over 1.2 eV, it missed the refractive index measured below the gap by 3% on average, while Abbe numbers were about a quarter too high, and absorption near the edge was often only half the measured."}, "notes": ["The onsets share the error of HSE06's gap. In our tests on 19 crystals other than halides to which it gave over 6 eV, HSE06 missed the measured gap, mostly an edge of absorption, by 0.65 eV on average, and was usually too narrow.", "The remaining notes are on the crystal's structure and ground state.", "The gap in r²SCAN is typically 20 to 30% too narrow, by our tests."], "structure": {"cell": {"a": 7.163, "b": 7.203, "c": 11.794, "alpha": 96.45, "beta": 94.33, "gamma": 119.74}, "sites": [["Ba", "2i", 0.1544, 0.3182, 0.4467], ["Ba", "2i", 0.2364, 0.4192, 0.7915], ["Zn", "2i", 0.3927, 0.8626, 0.086], ["B", "2i", 0.1226, 0.0488, 0.132], ["B", "2i", 0.1338, 0.8232, 0.8811], ["B", "2i", 0.2498, 0.4292, 0.1238], ["B", "2i", 0.2501, 0.9204, 0.3753], ["B", "2i", 0.3615, 0.8275, 0.6299], ["B", "2i", 0.4957, 0.2167, 0.6308], ["O", "2i", 0.0387, 0.3879, 0.1279], ["O", "2i", 0.0537, 0.8904, 0.3813], ["O", "2i", 0.0888, 0.9861, 0.8679], ["O", "2i", 0.1477, 0.8778, 0.1267], ["O", "2i", 0.1948, 0.6301, 0.6276], ["O", "2i", 0.2894, 0.2601, 0.1345], ["O", "2i", 0.2943, 0.7512, 0.3713], ["O", "2i", 0.3303, 0.0062, 0.6373], ["O", "2i", 0.3374, 0.86, 0.9054], ["O", "2i", 0.4127, 0.6174, 0.1072], ["O", "2i", 0.4266, 0.1296, 0.3756], ["O", "2i", 0.4612, 0.3799, 0.6265]], "relaxed_in": "r²SCAN", "starting_structure": "a measured one from the Crystallography Open Database"}, "values": {"refractive_index_at_long_wavelengths": 1.64, "electronic_permittivity": 2.71, "refractive_index_at_589_nm": 1.66, "refractive_index_at_589_nm_by_polarisation": {"nearly perpendicular to the ab plane": 1.6, "at 8° from a": 1.69, "at 22° from b": 1.69}, "birefringence_at_long_wavelengths": 0.085, "birefringence_at_589_nm": 0.088, "abbe_number": 69, "onset_of_direct_absorption_at_1_per_μm_eV": 6.76, "onset_above_band_gap_eV": 0.73, "onset_of_direct_absorption_at_10_per_μm_eV": 7.93, "direct_absorption_at_589_nm_per_μm": 0, "efficiency_of_an_ideal_solar_cell_0.5_μm_thick_by_direct_absorption_percent": 0.0}, "ground_state": {"method": "r²SCAN", "program": "dft", "energy_above_hull_meV_per_atom": 11, "magnetic_order": "none"}, "notes_on_the_results": {"notes": ["Every transition is moved up by 1.20 eV, which makes the least direct gap 6.27 eV, as in HSE06. The band gap in HSE06 is 6.03 eV, and without phonons nothing is absorbed between the two.", "The transition across r²SCAN's least direct gap, at Γ, is forbidden or nearly so: its Kane energy 2|p|²/m is under 0.01 eV. The first transition at that point whose mean Kane energy is 1 eV or more lies 2.62 eV higher.", "Direct absorption that is under 1 per μm, but can still matter in a thick piece, begins at the least direct gap of 6.27 eV.", "Some polarisation reaches 1 per μm at 6.72 eV, and at 7.08 eV all of them do, a spread of 0.36 eV. The first polarisation lies at 26° from a and the last nearly perpendicular to the ac plane, 82° apart.", "Up to 13 eV, the mean ε₂, smoothed, has peaks of 3.6 at 9.6 eV and 3.4 at 10.5 eV."]}, "run_times": {"this_property": ["HSE06 single point with band energies (42 atoms, 18 k-points, bands at 2 k-points): 40 s on 32 vCPUs (AMD EPYC).", "r²SCAN single point with independent-particle optics, 2 runs (42 atoms, 40 k-points): 28 s (1 k-point for the optics, 95 empty bands) and 11 min (136 empty bands) on 16 vCPUs (AMD EPYC).", "Together these used 3.4 vCPU-hours."]}}